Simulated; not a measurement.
{"formula": "Cs2CaCu2Cl6", "space_group": "C2/m", "property": "refractive index and optical absorption", "method": {"name": "r²SCAN+rVV10 by independent particles, moved to HSE06's gap, without excitons, local fields, phonons or spin–orbit coupling", "program": "dft", "known_error": "In our tests on 54 crystals with direct gaps over 1.2 eV, it missed the refractive index measured below the gap by 3% on average, while Abbe numbers were about a quarter too high, and absorption near the edge was often only half the measured."}, "notes": ["The onsets rest on HSE06's gap, which is too narrow in such halides, and leave out excitons, which lower a real edge and so take back part of that error. In our tests on five, that gap lay from 1.5 eV under the measured edge of absorption to 0.3 above it.", "The remaining notes are on the crystal's structure and ground state.", "r²SCAN binds monovalent Cu in halides too weakly against divalent Cu and the metal, by 0.3 to 0.5 eV for each Cu atom in our tests against measurement. So it makes the real CuCl, CuBr and CuI unstable, and halides with less Cu too stable.", "r²SCAN+rVV10 puts Cu's and Ag's filled d levels too high, so such a compound's gap is typically 1 to 2 eV too narrow, and can close."], "caution": "Some of these results are doubtful; see the notes after them.", "values": {"refractive_index_at_long_wavelengths": 1.73, "electronic_permittivity": 2.99, "refractive_index_at_589_nm": 1.76, "refractive_index_at_589_nm_by_polarisation": {"at 15° from c": 1.74, "along b": 1.76, "at 17° from a": 1.77}, "birefringence_at_long_wavelengths": 0.026, "birefringence_at_589_nm": 0.025, "abbe_number": 36, "onset_of_direct_absorption_at_1_per_μm_eV": 4.47, "onset_above_band_gap_eV": 0.14, "onset_of_direct_absorption_at_10_per_μm_eV": 5.12, "direct_absorption_at_589_nm_per_μm": 0, "efficiency_of_an_ideal_solar_cell_0.5_μm_thick_by_direct_absorption_percent": 0.0}, "structure": {"cell": {"a": 12.938, "b": 7.467, "c": 7.565, "beta": 122.29}, "sites": [["Cs", "4i", 0.2383, 0, 0.7202], ["Ca", "2a", 0, 0, 0], ["Cu", "4i", 0.4377, 0, 0.2965], ["Cl", "4i", 0.2465, 0, 0.2224], ["Cl", "8j", 0.0193, 0.2457, 0.2759]], "relaxed_in": "r²SCAN+rVV10", "starting_structure": "a calculated one from the Alexandria database"}, "ground_state": {"method": "r²SCAN+rVV10", "program": "dft", "energy_above_hull_meV_per_atom": 38, "magnetic_order": "none"}, "notes_on_the_results": {"notes": ["Every transition is moved up by 1.43 eV, which makes the least direct gap 4.40 eV, as in HSE06. The band gap in HSE06 is 4.33 eV, and without phonons nothing is absorbed between the two.", "The transition across r²SCAN+rVV10's least direct gap, at Γ, is weak: its Kane energy 2|p|²/m is 0.90 eV, as a mean over polarisations. That is summed over the 4 transitions within about 0.03 eV of the lowest. The first transition at that point whose mean Kane energy is 1 eV or more lies 1.34 eV higher.", "Some polarisation reaches 1 per μm at 4.44 eV, and at 4.80 eV all of them do, a spread of 0.36 eV. The first polarisation lies along b and the last perpendicular to the ab plane, 90° apart.", "Up to 11 eV, the mean ε₂, smoothed by 0.1 eV, has 5 peaks, of which the lowest in energy and the most prominent are 1.3 at 5.4 eV, 1.4 at 6.2 eV, 4.3 at 9.2 eV and 4.1 at 10.0 eV.", "Spin–orbit coupling, which is left out, narrows the band gap by 0.06 eV, and may move the onsets by as much."]}, "run_times": {"this_property": ["HSE06 single point with band energies (11 atoms, 3×3×3 k-mesh, bands at 6 k-points): 20 s on 16 vCPUs (Intel Xeon).", "r²SCAN+rVV10 single point with independent-particle optics (11 atoms, 48 k-points, 24-point k-mesh for the optics, 115 bands, k·p interpolation between the k-points): 67 s on 4 vCPUs (Intel Xeon).", "r²SCAN+rVV10 single point with independent-particle optics (11 atoms, 48 k-points, 1 k-point for the optics, 29 empty bands): 61 s on 4 vCPUs (Intel Xeon).", "Together these used 14 vCPU-minutes."]}}